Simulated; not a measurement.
{"formula": "SrPd2Ge", "space_group": "Pnma", "property": "electric field gradients and quadrupole couplings", "method": {"name": "r²SCAN", "program": "our DFT code", "known_error": "In our tests on 74 crystals, 83 quadrupole couplings of various elements lay typically 10% from the measured ones, and within 25% four times in five, though small ones can be far off."}, "notes": ["The gradients are for atoms at rest. Vzz is the tensor's principal value of largest size. A coupling is the size of eQVzz/h, for the isotope's tabulated quadrupole moment Q (Stone, IAEA, INDC(NDS)-0833, 2021).", "The gradient at Pd is what is left of large parts that cancel. In our repeats of gradients over 0.3 × 10²¹ V/m² that passed our other checks, our DFT code's and VASP's sizes differed by over a quarter at 3 of 36 sites of Pd and 12 of 55 of Pt."], "caution": "Some of these results are doubtful; see the notes after them.", "values": {"sites": {"Sr": {"Vzz_1e21_V_per_m2": 4.94, "asymmetry": 0.46, "isotope": "87Sr", "quadrupole_coupling_size_MHz": 36.4, "highest_NQR_line_MHz": 5.97}, "Pd": {"Vzz_1e21_V_per_m2": 6.96, "asymmetry": 0.76, "isotope": "105Pd", "quadrupole_coupling_size_MHz": 111, "highest_NQR_line_MHz": 30.6}, "Ge": {"Vzz_1e21_V_per_m2": 4.83, "asymmetry": 0.36, "Vzz_axis": "at 76° to its shortest bond (to Pd)", "isotope": "73Ge", "quadrupole_coupling_size_MHz": 22.9, "highest_NQR_line_MHz": 3.78}}}, "structure": {"cell": {"a": 7.739, "b": 6.986, "c": 5.914}, "sites": [["Sr", "4c", 0.023, 0.25, 0.1377], ["Pd", "8d", 0.1639, 0.0558, 0.5968], ["Ge", "4c", 0.3689, 0.25, 0.86]], "relaxed_in": "r²SCAN", "starting_structure": "a calculated one from the Alexandria database"}, "ground_state": {"method": "r²SCAN", "program": "our DFT code", "energy_above_hull_meV_per_atom": 6, "magnetic_order": "none"}, "notes_on_the_results": {"notes": ["By Löwdin's projections, Ge's p orbital along the axis of Vzz holds 0.94 electrons, and the two across it 1.02 each on average. These counts move charge from anions to cations, so they compare only between sites with like neighbours, and to about 0.03 electron. In our tests an imbalance of under 0.2 electron followed the gradient poorly.", "At Sr and Pd, a coarser mesh of k-points may change the gradient by up to a quarter, or by 0.04 × 10²¹ V/m² where it is small."]}, "run_times": {"this_property": ["Our DFT code, r²SCAN single point with electric field gradients, 2 runs (16 atoms): 15 s (300 k-points) and 26 s (588 k-points) on 16 vCPUs (AMD EPYC).", "Our DFT code, r²SCAN single point (16 atoms, 300 k-points): 25 s on 16 vCPUs (AMD EPYC).", "Together these used 18 vCPU-minutes."]}}